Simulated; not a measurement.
{"fragment": "B", "formula": "B", "face": "Rh(211)", "about": "Part of a network of reactions for the thermal atomic layer deposition of Rh on itself. The slab was cut from the crystal at rev-vdW-DF2's lattice (a = 3.811 Å), and is 8.4 Å thick, with its lowest 50% of atoms held. It has (111) terraces three atoms wide, between (100) steps. In rev-vdW-DF2's tests of this slab with Cl, CO and an adatom, a finer k-mesh than the energies' moved an energy of adsorption by up to 0.02 eV (1.3%), a wider cell (where the site was the same) by 0.006 eV (0.4%), and more held layers by 0.03 eV (1.7%), where the percentages are of those energies' mean size. The clean slab has no moment in rev-vdW-DF2, but r²SCAN+rVV10 has a magnetic state that is 2 meV an atom lower, which isn't used.", "method": "Plane-wave PAW DFT. rev-vdW-DF2 made the structures and vibrations, from starts that learned potentials proposed, and r²SCAN+rVV10, optB88-vdW and RPBE are single points on those structures. optB88-vdW is close kin to rev-vdW-DF2, so their agreement shows little, and RPBE has no dispersion, so it binds large fragments too weakly. A star marks what is adsorbed. Each fragment is alone in its cell on a clean face, where a film that grows is crowded and rough. Energies are electronic, with no zero-point energy unless they say so. The slab is Rh72, with its lowest 36 atoms held, in a cell of 1.07 nm² by 22.5 Å, with a dipole correction. Its k-mesh is 2×2 shifted for structures and 3×3 for energies, which are extrapolated from a Gaussian smearing of 0.2 eV. Each energy had a search for lower electronic states. rev-vdW-DF2's also tested for a magnet, and the other methods have spin only where it found one. Free molecules and solids were relaxed in rev-vdW-DF2 too, in cells and meshes of their own, and each method has one cutoff for them and the slab. Atoms count as bonded within 1.22 times the sum of their covalent radii plus 0.1 Å, and hollows of different stacking aren't told apart. Wavenumbers are with the slab held still, so by the reduced mass the stretch of a bond to one of its atoms is too low, by up to about half where that atom is much the lighter.", "search": "The learned potential PET-MAD relaxed 32 starts, which were made by docking it at random sites. Another learned potential relaxed 48 more starts. DFT relaxed 2 of the proposed structures.", "known_errors": ["Against 9 binding energies of H, O and small molecules on Ru, Rh and Ir, derived from measurements, the mean absolute error was 0.33 eV (29% of the mean size) in rev-vdW-DF2, 0.49 (43%) in r²SCAN+rVV10, 0.33 (29%) in optB88-vdW and 0.29 (25%) in RPBE. In rev-vdW-DF2, all of them were too strong. RPBE's error is mostly that of NH₃ and two alkanes, which it binds too weakly or not at all. In rev-vdW-DF2, 7 differences between them of over 0.2 eV (0.61 on average) were 25% off, and 100% had the right sign. So rev-vdW-DF2 missed our pass mark (0.2 eV and 25%, with differences under 50% off and 85% right in sign). Trends between faces are barely tested. No measured case had a halogen, a precursor or a large ligand, or was on Mo or a compound.", "No measured case had B, Si, P, a bare cluster or a C–C scission, and the error in an energy of formation grows with each atom.", "A random 75 early fragments were searched again, about three times as hard and from another seed. In rev-vdW-DF2 that found a state over 0.1 eV lower (3% of a mean formation energy) in 6 of them, by at most 0.8 eV. The larger ones among them had had about 50 to 65 starts on PET-MAD, where later ones have 112."], "formation_energy_eV": {"reaction": "BH3(g) → B* + 1.5 H2(g)", "rev-vdW-DF2": -2.14, "r²SCAN+rVV10": -2.36, "optB88-vdW": -1.91, "RPBE": -1.82, "range": "0.54 eV, 26% of their mean size (0.45 eV without RPBE)", "signs": "agree"}, "in_rev-vdW-DF2": {"bonded": "B to 5 Rh", "bonds_to_the_slab_Å": {"B1–Rh(s)": [2.03, 2.03, 2.04, 2.04, 2.43]}, "bader_charge_e": 0.22, "work_function_eV": {"clean": 5.15, "with_it": 5.2}, "d_band_centre_of_the_bonded_atoms_when_clean_eV": -1.84, "largest_move_of_a_slab_atom_Å": 0.13, "wavenumbers_cm-1": "285 557 568", "poses_and_their_eV_above_it_on_the_structures_mesh": [["B to 5 Rh", 0.0], ["B to 3 Rh", 0.83]], "structure_Å": "B1 0.00 0.00 -0.21; Rh(s) -0.85 -1.05 -2.23; Rh(s) 1.66 -0.18 -1.37; Rh(s) -0.51 1.59 -1.36; Rh(s) -2.00 -0.22 0.10; Rh(s) 0.19 -2.00 0.10"}, "run_times": ["a search for a fragment's poses with the learned potential PET-MAD (73 atoms): 63 s on 16 vCPUs (AMD EPYC).", "relaxations with a learned potential, and not DFT (73 atoms): 6 s on one shared H100.", "rev-vdW-DF2 relaxation of a slab, 3 runs (72 to 73 atoms): 34 to 63 s each on 16 vCPUs (AMD EPYC, Intel Xeon).", "rev-vdW-DF2 single point on a slab, with a search for lower electronic states, 3 runs (72 to 73 atoms): 15 to 287 s each on 16 vCPUs (AMD EPYC).", "r²SCAN+rVV10 single point on a slab, with a search for lower electronic states, 2 runs (72 to 73 atoms): 111 to 139 s each on 16 vCPUs (AMD EPYC).", "optB88-vdW single point on a slab, with a search for lower electronic states, 2 runs (72 to 73 atoms): 33 to 43 s each on 16 vCPUs (AMD EPYC).", "RPBE single point on a slab, with a search for lower electronic states, 2 runs (72 to 73 atoms): 38 to 91 s each on 16 vCPUs (AMD EPYC, Intel Xeon).", "rev-vdW-DF2 force constants of an adsorbate by finite differences in the DFT code (73 atoms): 154 s on 16 vCPUs (Intel Xeon)."]}